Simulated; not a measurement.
{"material": "amorphous Hf₉₀Ba₁₀ oxide", "nominal_atomic_percent": {"Ba": 3.45, "Hf": 31.03, "O": 65.52}, "how_its_cells_were_made": "The learned potential PET-MAD-S 1.6 cooled 6 melts of about 100 atoms (starting temperature 4200 to 4400 K) at 93 to 98 K/ps, with its pressure corrected to DFT's, to 45% of their starting temperature, and then to 300 K in a few ps. VASP, in r²SCAN+rVV10 without spin, then relaxed each glass's atoms and volume at 0 K. Springs kept the hot anions from pairing. So fast a quench leaves more disorder than a real glass has, and the composition may really crystallise or unmix.", "cell": "Number 3 of 6. One cell's values scatter about the glass's.", "atoms_in_the_cell": {"Ba": 3, "Hf": 31, "O": 65}, "structure": {"method": "A learned potential's quench, last relaxed in r²SCAN+rVV10 by our DFT code.", "cubic_cell_side_angstrom": 10.911, "positions_angstrom": {"Ba": [[8.44, 1.1, 2.79], [1.31, 0.73, 3.22], [2.59, 3.5, 0.8]], "Hf": [[2.88, 4.4, 7.48], [5.31, 7.16, 6.36], [9.6, 4.48, 2.81], [3.14, 10.58, 6.12], [10.37, 0.89, 10.55], [8.38, 1.39, 7.2], [5.44, 9.37, 8.77], [0.87, 4.2, 4.8], [3.86, 6.72, 10.09], [1.88, 7.41, 5.85], [4.21, 8.6, 3.65], [6.59, 4.68, 8.18], [0.08, 9.82, 6.98], [7.47, 9.42, 5.28], [10.1, 8.02, 3.83], [6.99, 1.28, 10.24], [6.6, 4.45, 0.44], [5.1, 1.33, 3.84], [6.56, 8.01, 0.85], [10.16, 6.65, 0.9], [9.06, 8.98, 9.79], [9.52, 3.82, 10.31], [7.68, 3.9, 5.28], [5.56, 5.0, 3.3], [5.1, 1.96, 7.65], [0.81, 6.94, 8.92], [9.44, 6.43, 6.6], [2.4, 0.89, 9.07], [1.57, 9.12, 0.61], [2.14, 6.25, 2.76], [4.44, 10.71, 1.2]], "O": [[5.41, 5.41, 9.94], [9.03, 2.09, 9.05], [1.28, 10.25, 5.31], [10.17, 2.52, 0.84], [6.02, 0.86, 2.05], [0.25, 10.62, 1.01], [4.09, 10.87, 8.03], [2.98, 6.12, 0.92], [5.7, 3.15, 4.3], [6.44, 6.19, 1.63], [7.11, 8.68, 9.71], [6.75, 0.59, 8.2], [3.32, 6.02, 6.29], [7.66, 2.7, 0.54], [2.42, 4.37, 3.51], [8.5, 7.55, 5.27], [5.96, 2.83, 9.46], [3.68, 8.62, 5.87], [9.66, 7.72, 8.2], [2.23, 7.98, 10.01], [7.89, 4.72, 9.66], [0.45, 5.23, 1.83], [9.0, 9.63, 3.73], [4.85, 8.36, 10.73], [4.18, 1.44, 5.89], [3.54, 1.34, 2.2], [4.21, 6.5, 3.33], [8.39, 4.78, 7.05], [0.95, 2.0, 9.8], [4.8, 4.06, 7.3], [7.68, 4.1, 3.19], [3.84, 10.56, 4.16], [5.44, 0.02, 10.38], [5.1, 3.92, 1.63], [5.67, 9.17, 2.16], [8.8, 2.19, 5.45], [8.83, 4.98, 0.94], [4.41, 7.72, 8.27], [1.53, 0.33, 7.43], [6.86, 2.8, 6.93], [0.53, 7.9, 2.06], [8.51, 10.85, 10.75], [2.28, 7.98, 3.93], [5.95, 8.21, 4.64], [2.73, 10.72, 10.73], [9.62, 4.85, 4.9], [10.68, 5.48, 10.03], [6.65, 0.26, 4.69], [2.42, 5.54, 9.06], [3.08, 9.27, 1.91], [6.64, 6.54, 7.63], [10.81, 8.1, 10.46], [8.6, 8.03, 0.67], [10.45, 10.37, 8.99], [1.68, 3.34, 6.35], [0.55, 5.96, 7.06], [3.35, 2.57, 8.65], [10.84, 2.97, 3.55], [10.79, 8.16, 5.72], [0.8, 6.19, 4.44], [1.46, 8.45, 7.61], [8.99, 10.43, 6.6], [9.3, 6.54, 2.82], [6.25, 5.51, 5.2], [6.31, 9.07, 6.97]]}}, "density": {"method": "The volume that VASP's r²SCAN+rVV10 gave after the learned potential's quench.", "known_error": "It was 4% from the measured density (root mean square) in 45 oxide glasses and dense films.", "g_per_cm3": 8.93}, "thermal_conductivity": {"method": "Calculated by the harmonic theory of Allen and Feldman, in r²SCAN+rVV10 without spin, by our plane-wave PAW DFT code. That relaxed the cell's atoms again at its volume, to 0.003 eV/Å, and found its force constants by perturbation theory, at 500 eV and Γ. They were interpolated to 4×4×4 wavevectors, with the long-ranged forces of the Born charges. A mode's diffusivity sums its couplings to the others by the heat flux, and we gave that sum's delta function a Gaussian's standard deviation of 1.1 meV, which is four spacings of the lower half of the modes. The modes have Bose–Einstein statistics, and the structure is frozen at every temperature. Anharmonicity, the long free paths of sound waves, any electrons' heat and a film's interfaces are left out.", "known_error": "It usually reads low, and it failed its check on films. For about 55 bulk oxide glasses at room temperature, it gave a median 0.8 of the measured value, and 0.65 to 1.1 for eight in ten. About a quarter of those were measured as diffusivities, which we multiplied by our own heat capacities. For 19 oxide and nitride films the median was 0.8 too, but that range was 0.5 to 1.6, and it predicted the changes between one laboratory's films no better than assuming none. In–Zn and In–Ga–Zn oxides read 0.45 to 0.75, and no oxide of Hf or Zr could be checked. Other temperatures are nearly unchecked, and the cold values can be much lower still, as Si₃N₄'s was at 100 K.", "at_300_k_w_per_m_k": 0.765, "along_x_y_and_z_at_300_k_w_per_m_k": [0.763, 0.7, 0.832], "by_temperature_w_per_m_k": {"100 K": 0.388, "150 K": 0.524, "200 K": 0.631, "250 K": 0.709, "300 K": 0.765, "400 K": 0.835, "500 K": 0.875, "600 K": 0.898}}, "dielectric_response": {"method": "Perturbation theory in r²SCAN+rVV10 by our DFT code, on a shifted 2×2×2 mesh, with the ions' part from the harmonic modes at Γ. One soft mode can dominate that part in a cell.", "known_error": "These weren't themselves checked against measurements. In 356 oxide cells both constants were a median 2% above those of a method in VASP, whose static constant erred by about 25% against measured oxides. That one was 1.6 to 1.8 times too high for five of nine films with much La or Zr, and only 0.4 to 0.6 of the four highest measured constants, those of Nb₂O₅, SrTa₂O₆, LaLuO₃ and a bismuth borate.", "electronic_dielectric_constant": 4.23, "static_dielectric_constant": 18.4, "mean_born_charges_e": {"Ba": 2.92, "Hf": 4.87, "O": -2.46}}, "run_times": ["r²SCAN+rVV10 relaxation, perturbation theory with a field and Allen–Feldman sums in our DFT code (99 atoms): 756 s on 16 vCPUs (AMD EPYC)."]}